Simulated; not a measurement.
{"material": "amorphous In₄₈Ga₃₂Sn₂₀ oxide", "nominal_atomic_percent": {"Ga": 12.31, "In": 18.46, "O": 61.54, "Sn": 7.69}, "how_its_cells_were_made": "The learned potential PET-MAD-S 1.6 cooled 6 melts of about 98 atoms (starting temperature 3500 to 4200 K) at 78 to 93 K/ps, with its pressure corrected to DFT's, to 45% of their starting temperature, and then to 300 K in a few ps. VASP, in r²SCAN+rVV10 without spin, then relaxed each glass's atoms and volume at 0 K. Springs kept the hot anions from pairing. So fast a quench leaves more disorder than a real glass has, and the composition may really crystallise or unmix.", "cell": "Number 1 of 6. One cell's values scatter about the glass's.", "atoms_in_the_cell": {"Ga": 12, "In": 18, "O": 61, "Sn": 8}, "structure": {"method": "A learned potential's quench, last relaxed in r²SCAN+rVV10 by our DFT code.", "cubic_cell_side_angstrom": 10.823, "positions_angstrom": {"Ga": [[1.73, 1.35, 3.24], [3.97, 3.56, 9.04], [8.48, 5.04, 7.95], [3.65, 9.15, 7.34], [1.33, 0.31, 0.36], [4.11, 1.93, 0.95], [8.74, 1.7, 8.09], [6.24, 7.36, 3.5], [5.61, 6.4, 7.03], [9.31, 0.09, 0.05], [0.15, 8.44, 10.19], [1.81, 3.76, 0.95]], "In": [[8.0, 4.96, 4.79], [3.51, 8.48, 10.45], [3.26, 1.2, 6.21], [9.56, 10.52, 3.28], [4.56, 5.76, 0.69], [0.55, 4.77, 3.73], [0.85, 2.6, 8.78], [9.6, 2.74, 2.22], [7.04, 2.82, 10.43], [5.45, 0.34, 8.81], [0.45, 10.25, 7.32], [2.58, 7.56, 5.07], [10.46, 2.22, 5.66], [7.11, 7.71, 9.7], [8.83, 7.61, 1.86], [1.34, 7.71, 2.0], [6.72, 2.01, 3.27], [5.89, 2.96, 6.54]], "O": [[8.23, 6.82, 3.72], [9.95, 3.11, 7.65], [5.37, 5.94, 2.63], [1.33, 3.64, 5.33], [0.38, 0.73, 4.26], [8.04, 9.48, 4.42], [8.18, 10.66, 1.47], [9.37, 9.26, 10.09], [0.73, 0.63, 9.48], [6.39, 1.3, 5.31], [9.99, 5.98, 8.75], [4.3, 2.02, 8.02], [2.34, 4.01, 8.25], [1.67, 6.26, 6.53], [4.73, 4.76, 7.4], [4.15, 7.5, 6.86], [10.34, 8.82, 2.46], [1.51, 9.3, 0.35], [6.52, 6.64, 5.38], [10.8, 6.98, 0.46], [0.9, 8.39, 8.52], [1.04, 6.69, 3.78], [6.79, 8.27, 1.91], [5.18, 4.03, 10.35], [3.06, 4.65, 1.96], [4.78, 10.54, 6.7], [2.66, 0.77, 1.64], [7.16, 6.46, 8.07], [5.54, 1.14, 0.06], [6.29, 3.86, 4.32], [7.1, 8.99, 6.87], [9.65, 3.78, 4.34], [4.79, 2.69, 2.45], [9.51, 0.58, 6.86], [10.6, 0.81, 1.29], [1.06, 2.95, 2.51], [6.57, 9.7, 9.92], [1.37, 1.36, 6.97], [3.57, 5.63, 4.8], [9.27, 6.15, 6.26], [8.36, 4.24, 9.66], [5.78, 0.16, 2.84], [3.69, 9.9, 9.0], [8.17, 6.54, 0.23], [2.56, 8.77, 3.35], [3.21, 0.73, 4.17], [3.97, 3.07, 5.43], [2.87, 2.68, 10.61], [7.63, 4.06, 6.66], [2.76, 6.88, 0.64], [7.62, 2.94, 1.57], [5.12, 7.15, 10.06], [0.49, 3.91, 10.5], [10.17, 8.6, 6.33], [6.88, 1.87, 8.23], [4.4, 9.52, 1.19], [8.72, 1.51, 3.69], [5.19, 8.84, 4.31], [10.0, 4.8, 1.86], [2.19, 9.41, 6.27], [8.77, 1.53, 9.93]], "Sn": [[9.77, 5.28, 10.72], [2.81, 4.55, 6.36], [8.34, 7.91, 5.69], [4.45, 4.34, 3.55], [0.06, 6.99, 7.31], [4.0, 10.05, 3.08], [6.39, 10.17, 5.42], [6.35, 10.08, 1.09]]}}, "density": {"method": "The volume that VASP's r²SCAN+rVV10 gave after the learned potential's quench.", "known_error": "It was 4% from the measured density (root mean square) in 45 oxide glasses and dense films.", "g_per_cm3": 6.33}, "thermal_conductivity": {"method": "Calculated by the harmonic theory of Allen and Feldman, in r²SCAN+rVV10 without spin, by our plane-wave PAW DFT code. That relaxed the cell's atoms again at its volume, to 0.003 eV/Å, and found its force constants by perturbation theory, at 500 eV and Γ. They were interpolated to 4×4×4 wavevectors, with the long-ranged forces of the Born charges. A mode's diffusivity sums its couplings to the others by the heat flux, and we gave that sum's delta function a Gaussian's standard deviation of 1 meV, which is four spacings of the lower half of the modes. The modes have Bose–Einstein statistics, and the structure is frozen at every temperature. Anharmonicity, the long free paths of sound waves, any electrons' heat and a film's interfaces are left out.", "known_error": "It usually reads low, and it failed its check on films. For about 55 bulk oxide glasses at room temperature, it gave a median 0.8 of the measured value, and 0.65 to 1.1 for eight in ten. About a quarter of those were measured as diffusivities, which we multiplied by our own heat capacities. For 19 oxide and nitride films the median was 0.8 too, but that range was 0.5 to 1.6, and it predicted the changes between one laboratory's films no better than assuming none. In–Zn and In–Ga–Zn oxides read 0.45 to 0.75, and no oxide of Hf or Zr could be checked. Other temperatures are nearly unchecked, and the cold values can be much lower still, as Si₃N₄'s was at 100 K.", "at_300_k_w_per_m_k": 0.768, "along_x_y_and_z_at_300_k_w_per_m_k": [0.786, 0.742, 0.775], "by_temperature_w_per_m_k": {"100 K": 0.43, "150 K": 0.564, "200 K": 0.657, "250 K": 0.722, "300 K": 0.768, "400 K": 0.825, "500 K": 0.856, "600 K": 0.875}}, "dielectric_response": {"method": "Perturbation theory in r²SCAN+rVV10 by our DFT code, on a shifted 2×2×2 mesh, with the ions' part from the harmonic modes at Γ. One soft mode can dominate that part in a cell.", "known_error": "These weren't themselves checked against measurements. In 356 oxide cells both constants were a median 2% above those of a method in VASP, whose static constant erred by about 25% against measured oxides. That one was 1.6 to 1.8 times too high for five of nine films with much La or Zr, and only 0.4 to 0.6 of the four highest measured constants, those of Nb₂O₅, SrTa₂O₆, LaLuO₃ and a bismuth borate.", "electronic_dielectric_constant": 4.16, "static_dielectric_constant": 14.1, "mean_born_charges_e": {"Ga": 2.92, "In": 3.32, "O": -2.08, "Sn": 3.98}}, "run_times": ["r²SCAN+rVV10 relaxation, perturbation theory with a field and Allen–Feldman sums in our DFT code (99 atoms): 619 s on 16 vCPUs (AMD EPYC)."]}